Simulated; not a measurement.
{"formula": "Cs2YAcS4", "space_group": "P2/m", "property": "relaxed structure and formation energy", "method": {"name": "r²SCAN+rVV10", "program": "dft", "known_error": "On compounds with a large volume per atom in our tests, it missed measured formation enthalpies by 0.06 eV per atom and volumes by 1.7% on average."}, "notes": ["A learned potential took the relaxation's first steps, and DFT finished it. No distortion of lower symmetry was looked for, except any that an order of spins or orbitals brings, so the crystal may be unstable against one.", "The values with spin–orbit coupling rest on a further run, with no atom moved. All the others leave it out.", "The hull is built from a list of measured and predicted phases of these elements, in the same method. Most of those were relaxed by a learned potential and then loosely by DFT, which in a few left the potential's cell as it was.", "In our tests the cohesive energies of 22 transition metals missed by 0.4 eV per atom on average, and a compound carries its elements' errors in proportion.", "A label such as Cs1 counts that element's sites, in the structure's order.", "The formation energy is relative to bcc Cs, hcp Y (ferromagnetic in r²SCAN+rVV10, unlike the real metal; the moments lower that metal by about 40 meV per Y atom), fcc Ac and orthorhombic S₈.", "Our list of phases has no other structure of this formula, so none was compared.", "Actinium has no stable isotope, so this crystal is radioactive.", "The gap in r²SCAN+rVV10 is typically 20 to 30% too narrow, by our tests."], "values": {"formation_energy_eV_per_atom": -2.159, "energy_above_hull_meV_per_atom": 27, "cohesive_energy_eV_per_atom": 4.91, "band_gap_eV": 2.63, "gap_is_direct": true, "least_direct_gap_eV": 2.63, "density_g_per_cm3": 4.66, "volume_Å3_per_atom": 31.65, "magnetic_order": "none", "formation_energy_with_spin_orbit_eV_per_atom": -2.159, "band_gap_with_spin_orbit_eV": 2.54, "least_direct_gap_with_spin_orbit_eV": 2.54, "dimensions_of_bonding": 3, "is_polar": false, "nearest_neighbours_Å": {"Y–S": 2.78, "Ac–S": 2.97, "Cs–S": 3.45}, "neighbours": {"Cs1": "6 S at 3.45 Å", "Cs2": "6 S (4 at 3.58 and 2 at 3.59 Å) [CsS₆ octahedron, angles 73 to 107°]", "Y": "6 S (2 at 2.78 and 4 at 2.83 Å) [YS₆ octahedron, angles 82 to 98°]", "Ac": "6 S (4 at 2.97 and 2 at 2.98 Å) [AcS₆ octahedron, angles 82 to 98°]", "S1": "2 Y at 2.83 Å, 1 Ac at 2.98 Å and 3 Cs (1 at 3.45 and 2 at 3.58 Å)", "S2": "1 Y at 2.78 Å, 2 Ac at 2.97 Å and 3 Cs (2 at 3.45 and 1 at 3.59 Å)"}, "lowest_mixture_of_other_formulas": [{"formula": "CsAcS2", "space_group": "P6_3/mmc", "share_of_atoms": 0.5, "formation_energy_eV_per_atom": -2.192, "structure_is_by_analogy": true}, {"formula": "CsYS2", "space_group": "P6_3/mmc", "share_of_atoms": 0.5, "formation_energy_eV_per_atom": -2.181, "structure_is_by_analogy": true}], "energy_above_that_mixture_meV_per_atom": 27}, "structure": {"cell": {"a": 7.393, "b": 4.256, "c": 8.409, "beta": 106.87}, "sites": [["Cs", "1a", 0, 0, 0], ["Cs", "1e", 0.5, 0.5, 0], ["Y", "1f", 0, 0.5, 0.5], ["Ac", "1g", 0.5, 0, 0.5], ["S", "2m", 0.2118, 0, 0.685], ["S", "2n", 0.2502, 0.5, 0.3085]], "relaxed_in": "r²SCAN+rVV10", "before_relaxation": {"source": "a calculated one from the Alexandria database", "space_group": "P2/m", "cell": {"a": 7.457, "b": 4.305, "c": 8.467, "beta": 106.92}, "sites": [["Cs", "1a", 0, 0, 0], ["Cs", "1e", 0.5, 0.5, 0], ["Y", "1f", 0, 0.5, 0.5], ["Ac", "1g", 0.5, 0, 0.5], ["S", "2m", 0.212, 0, 0.6835], ["S", "2n", 0.252, 0.5, 0.3109]]}}, "notes_on_the_results": {"notes": ["Through its 6 S, Y shares edges with 2 Y and 4 Ac. Through its 6 S, Ac shares edges with 4 Y and 2 Ac. That count leaves out Cs.", "No moments survive from a start with parallel spins.", "The band gap is direct, at Γ."]}, "run_times": {"relaxation_and_ground_state": ["The learned potential PET-MAD, first guess at the structure, which DFT may not use (8 atoms): 13 s on 4 vCPUs (Intel Xeon).", "r²SCAN+rVV10 single point, 3 runs (8 atoms): from 21 s (32 k-points) to 42 s (36 k-points, spin-polarised) on 4 vCPUs (Intel Xeon), summing to 91 s.", "r²SCAN+rVV10 relaxation (8 atoms, 36 k-points, 5 steps): 87 s on 4 vCPUs (Intel Xeon).", "r²SCAN+rVV10 single point with band energies (8 atoms, 36 k-points, bands at 100 k-points): 10 s on 16 vCPUs (Intel Xeon).", "r²SCAN+rVV10 single point with band energies (8 atoms, 36 k-points, bands at 36 k-points): 31 s on 4 vCPUs (Intel Xeon).", "r²SCAN+rVV10+SOC single point with band energies (8 atoms, 32 k-points, bands at 11 k-points): 33 s on 16 vCPUs (Intel Xeon).", "Together these used 26 vCPU-minutes."]}}